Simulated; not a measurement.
{"formula": "Li3N", "space_group": "P6/mmm", "property": "Bader charges", "method": {"name": "r²SCAN, with Bader's analysis of the density", "program": "our DFT code", "known_error": "In our tests on over 100 crystals, our DFT code's and VASP's mean charges of an element differed by 0.01 e in the median, and by about 0.3 e at most, in perchlorates, where our DFT code's match a calculation with all the electrons."}, "notes": ["A Bader charge is not an oxidation state: in a salt it's usually smaller, and in an alloy it also counts how the atoms share the space.", "Our own script averages the atoms' charges, and gives any maximum of the density on a bond between two like atoms of a non-metal or metalloid to those atoms.", "The remaining notes are on the crystal's structure and ground state.", "The gap in r²SCAN is typically 20 to 30% too narrow, by our tests."], "values": {"mean_charges_e": {"Li": 0.84, "N": -2.53}, "mean_basin_volumes_Å3": {"Li": 3.6, "N": 32.8}}, "structure": {"cell": {"a": 3.61, "c": 3.856}, "sites": [["Li", "1a", 0, 0, 0], ["Li", "2d", "1/3", "2/3", 0.5], ["N", "1b", 0, 0, 0.5]], "relaxed_in": "r²SCAN", "starting_structure": "a measured one from the Crystallography Open Database"}, "ground_state": {"method": "r²SCAN", "program": "our DFT code", "energy_above_hull_meV_per_atom": 0, "magnetic_order": "none"}, "run_times": {"this_property": ["Our DFT code, r²SCAN single point with Bader charges (4 atoms, 10×10×10 k-mesh): 2 s on 4 vCPUs (AMD EPYC)."]}}